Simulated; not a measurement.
{"formula": "AgZn3", "space_group": "Imm2", "property": "Bader charges", "method": {"name": "r²SCAN, with Bader's analysis of the density", "program": "our DFT code", "known_error": "In our tests on over 100 crystals, our DFT code's and VASP's mean charges of an element differed by 0.01 e in the median, and by about 0.3 e at most, in perchlorates, where our DFT code's match a calculation with all the electrons."}, "notes": ["A Bader charge is not an oxidation state: in a salt it's usually smaller, and in an alloy it also counts how the atoms share the space.", "Our own script averages the atoms' charges, and gives any maximum of the density on a bond between two like atoms of a non-metal or metalloid to those atoms.", "Electrons between the atoms, as in an electride, count as an atom's unless the density has a maximum there."], "structure": {"cell": {"a": 2.82, "b": 8.741, "c": 4.822}, "sites": [["Ag", "2a", 0, 0, 0], ["Zn", "2b", 0, 0.5, 0.0015], ["Zn", "4d", 0, 0.2475, 0.3356]], "relaxed_in": "r²SCAN", "starting_structure": "a calculated one from the Alexandria database"}, "values": {"mean_charges_e": {"Ag": -0.31, "Zn": 0.1}, "mean_basin_volumes_Å3": {"Ag": 17.3, "Zn": 14.0}}, "ground_state": {"method": "r²SCAN", "program": "our DFT code", "energy_above_hull_meV_per_atom": 7, "magnetic_order": "none"}, "run_times": {"this_property": ["Our DFT code, r²SCAN single point with Bader charges (4 atoms, 3,645 k-points): 51 s on 4 vCPUs (Intel Xeon)."]}}